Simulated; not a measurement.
{"formula": "CdFe2O4", "space_group": "I4_1/amd", "property": "relaxed structure and ground state", "method": {"name": "LDA", "program": "dft", "in_general": "The crystal is relaxed with density functional theory in a plane-wave PAW code, using LDA, the local density approximation, with spin. DFT starts from a learned potential's guess (PET-MAD or PET-OMat) where that lies near the starting structure, and from the starting structure too where the guess goes far. A few collinear magnetic orders are tried wherever a moment survives, and the relaxation keeps the starting symmetry unless such an order lowers it. All this is at 0 K, for perfectly ordered crystals, without zero-point energy, spin–orbit coupling, a Hubbard U or long-range dispersion forces.", "caveats": ["The ground state's runs didn't search the filling of the open d or f shell, so a state of lower energy, perhaps with a gap, may have been missed.", "Its PAW files were made for PBE, and in tests two programs' LDA formation energies typically differed by 0.01 eV per atom, and by 0.02 in oxides."]}, "structure": {"origin_choice": 2, "cell": {"a": 5.928, "c": 7.993}, "sites": [["Cd", "4a", 0, 0.75, 0.125], ["Fe", "8d", 0, 0, 0.5], ["O", "16h", 0, 0.0488, 0.2642]], "relaxed_in": "LDA", "starting_structure": "a calculated one from the Materials Project", "before_relaxation": {"space_group": "Fd-3m", "origin_choice": 2, "cell": {"a": 8.736}, "sites": [["Cd", "8a", 0.125, 0.125, 0.125], ["Fe", "16d", 0.5, 0.5, 0.5], ["O", "32e", 0.2672, 0.2672, 0.2672]]}}, "values": {"volume_Å3_per_atom": 10.03, "density_g_per_cm3": 6.81, "formation_energy_eV_per_atom": -1.374, "band_gap_eV": 0.0, "magnetic_order": "ferromagnetic", "net_spin_moment_μB_per_formula_unit": 2.0, "largest_atomic_spin_moment_μB": 0.85}, "notes_on_the_results": {"notes": ["Relaxed CdFe₂O₄: space group I4_1/amd, 14 atoms in the primitive cell, 10.03 Å³ per atom, 6.81 g/cm³", "The crystal began in space group Fd-3m with 14 atoms in the primitive cell, and lost some of that symmetry.", "Neighbours: Cd has 4 O at 2.09 Å [CdO₄ tetrahedron, angles 106 to 116°]. Fe has 6 O at 1.91 Å [FeO₆ octahedron, angles 77 to 103°]. O has 3 Fe at 1.91 Å and 1 Cd at 2.09 Å. The shortest Fe–Fe distance is 2.90 Å, Cd–Fe 3.34 Å and Cd–Cd 3.57 Å.", "Formation energy: −1.374 eV per atom, from hcp Cd (space group P6_3/mmc), hcp Fe (space group P6_3/mmc; LDA puts this form 160 meV per atom lower than bcc Fe) and O₂ molecules.", "Magnetism: ferromagnetic, with a net moment of 2.00 μB per formula unit (μ₀M = 0.332 T). The moments within atomic spheres, whose radii are about 0.4 of each atom's shortest bond and so grow with it, are Fe 0.85 μB.", "This is the lowest state found from 24 collinear starts. On one structure close to the final one, rougher runs with fewer k-points give the states these energies in meV per Fe, by the share of Fe–Fe pairs that are opposed: parallel, 0; 1/4 at 2.90 Å, half at 2.96 Å and half at 4.98 Å, +31; half at 2.90 Å, none at 2.96 Å and all at 4.98 Å, +37; half at 2.90 Å, all at 2.96 Å and all at 4.98 Å, +37; all at 2.90 Å, none at 2.96 Å and none at 4.98 Å, +53. With each relaxed and with the full k-points, the best other state lies 15.5 meV per Fe higher. The list leaves out further states, from +51 up.", "The starting symmetry leaves electrons in a partly filled degenerate level, so strains that split it were tried too, and led to this state.", "Band gap (LDA): none, so it is a metal. The density of states at the Fermi level, averaged over about 0.1 eV, is 1.10 per eV per atom. Its spin polarisation is 100%, in favour of the minority spin. It is a half-metal: the majority spin has a gap of 0.72 eV, with the Fermi level 0.51 eV above the gap's lower edge."]}, "run_times": {"this_calculation": ["LDA single point, 31 runs: from 4 s (14 atoms, 5×5×5 k-mesh, light settings) to 30 s (28 atoms, 64 k-points, spin-polarised, light settings) on 4 vCPUs, summing to 6.7 min.", "LDA single point, 2 runs (28 atoms, 432 k-points, spin-polarised): 35 to 71 s each on 16 vCPUs.", "LDA relaxation (14 atoms, 6×6×6 k-mesh, spin-polarised, 8 steps): 18 s on 4 vCPUs (Intel Xeon).", "LDA relaxation, 7 runs (spin-polarised): from 27 s (28 atoms, 150 k-points, 6 steps) to 56 s (28 atoms, 150 k-points, 8 steps) on 16 vCPUs, summing to 4.7 min.", "LDA single point with band energies, 3 runs (14 atoms, 9×9×9 k-mesh, spin-polarised): from 10 s (bands at 22 k-points) to 17 s (bands at 150 k-points) on 16 vCPUs (Intel Xeon), summing to 43 s.", "Together these used 2.4 vCPU-hours."]}}